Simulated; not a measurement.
{"formula": "Cs2Rb3AuP2", "space_group": "P6_3/mmc", "property": "refractive index and optical absorption", "method": {"name": "r²SCAN+rVV10 by independent particles, moved to HSE06's gap, without excitons, local fields, phonons or spin–orbit coupling", "program": "dft", "known_error": "In our tests on 54 crystals with direct gaps over 1.2 eV, it missed the refractive index measured below the gap by 3% on average, while Abbe numbers were about a quarter too high, and absorption near the edge was often only half the measured."}, "notes": ["If p, d or f levels of Au form a band edge, spin–orbit coupling mixes them, which can brighten a weak or forbidden transition, though not one that parity forbids, and can shrink the spread between polarisations."], "caution": "Some of these results are doubtful; see the notes after them.", "values": {"refractive_index_at_long_wavelengths": 2.51, "electronic_permittivity": 6.3, "refractive_index_at_589_nm": 2.57, "refractive_index_at_589_nm_by_polarisation": {"across c": 2.47, "along c": 2.83}, "birefringence_at_long_wavelengths": 0.594, "birefringence_at_589_nm": 0.357, "abbe_number": null, "onset_of_direct_absorption_at_1_per_μm_eV": 1.48, "onset_above_band_gap_eV": 0.61, "onset_of_direct_absorption_at_10_per_μm_eV": 1.71, "direct_absorption_at_589_nm_per_μm": 21, "efficiency_of_an_ideal_solar_cell_0.5_μm_thick_by_direct_absorption_percent": 17.1}, "structure": {"cell": {"a": 5.886, "c": 19.767}, "sites": [["Cs", "4f", "1/3", "2/3", 0.049], ["Rb", "2c", "1/3", "2/3", 0.25], ["Rb", "4e", 0, 0, 0.1527], ["Au", "2d", "1/3", "2/3", 0.75], ["P", "4f", "1/3", "2/3", 0.6292]], "relaxed_in": "r²SCAN+rVV10", "starting_structure": "a calculated one, made by putting other elements into a structure from the Materials Project or the Crystallography Open Database and relaxing it with the learned potential PET-OMat"}, "ground_state": {"method": "r²SCAN+rVV10", "program": "dft", "energy_above_hull_meV_per_atom": 1, "magnetic_order": "none"}, "notes_on_the_results": {"notes": ["Every transition is moved up by 0.44 eV, which makes the least direct gap 1.15 eV, as in HSE06. The band gap in HSE06 is 0.87 eV, and without phonons nothing is absorbed between the two.", "The transition across r²SCAN+rVV10's least direct gap, at Γ, is forbidden or nearly so: its Kane energy 2|p|²/m is under 0.01 eV. The first transition at that point whose mean Kane energy is 1 eV or more lies 0.95 eV higher.", "Direct absorption that is under 1 per μm, but can still matter in a thick piece, begins at the least direct gap of 1.15 eV.", "Some polarisation reaches 1 per μm at 1.43 eV, and at 1.53 eV all of them do, a spread of 0.10 eV. By axis, it is first reached at 1.53 eV across c and 1.43 eV along c.", "Up to 8 eV, the mean ε₂, smoothed by 0.1 eV, has peaks of 5.2 at 2.0 eV, 6.1 at 2.6 eV and 7.7 at 4.3 eV.", "Light of 589 nm lies above the direct gap, so the index there is the real part of a complex one, which we haven't tested and which can change fast with the wavelength. The mean index doesn't rise from 656 nm to 486, where it is 3.11 and 2.85, so it has no Abbe number.", "Sunlight (AM1.5G) offers 52.1 mA/cm² above the band gap of 0.87 eV, of which a film 500 nm thick on a mirror, with no reflection at its front, absorbs 32.4 by direct transitions. With only the radiative loss of a perfect absorber with that gap, a film's efficiency would be 17.1%.", "Spin–orbit coupling, which is left out, narrows the least direct gap by 0.07 eV, and may move the onsets by as much.", "The onsets share the error of HSE06's gap. In our tests on 27 semiconductors to which it gave under 1 eV, HSE06 missed the measured gap by 0.2 eV on average.", "The remaining notes are on the crystal's structure and ground state.", "In r²SCAN+rVV10, a gap as narrow as this crystal's is often half the real one, or less."]}, "run_times": {"this_property": ["HSE06 single point with band energies (16 atoms, 50 k-points, bands at 4 k-points): 89 s on 32 vCPUs (Intel Xeon).", "r²SCAN+rVV10 single point with independent-particle optics (16 atoms, 72 k-points, 174 bands, k·p interpolation between the k-points): 3.5 min on 4 vCPUs (Intel Xeon).", "r²SCAN+rVV10 single point with independent-particle optics (16 atoms, 72 k-points, 1 k-point for the optics, 28 empty bands): 42 s on 4 vCPUs (Intel Xeon).", "Together these used 64 vCPU-minutes."]}}